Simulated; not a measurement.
{"formula": "ThGeO4", "space_group": "I4_1/a", "property": "Seebeck coefficient against doping and temperature", "of": {"carriers": "holes"}, "method": {"name": "Boltzmann equation at a constant relaxation time, on HSE06's bands with spin–orbit coupling, as our own script fitted them to its levels and r²SCAN's", "program": "The DFT code and BoltzTraP2 26.3.1", "known_error": "In our only tests with gaps over 1 eV in r²SCAN, on three oxides and TiCoSb, whose gaps reach 2.2 eV, it fell short of all 14 measured coefficients, typically by a third."}, "notes": ["BoltzTraP2 interpolated the bands from 119 k-points that symmetry leaves distinct, and misses further points near the edges by about 1 meV.", "Each mass is that of one parabolic band with as many holes and the same conductivity or Seebeck coefficient.", "The values without an axis are for grains of all orientations side by side.", "While one sign of carrier conducts, the coefficient depends on how the relaxation time changes with energy, and not on its length. The second set of values has scattering in proportion to the density of states, which in doped crystals missed measurements by more, nearly always falling short, and sometimes had the wrong sign.", "Doping only moves the Fermi level in the static crystal's bands, which is crude at 10²¹ per cm³. Phonon drag and polarons are left out, and whether the crystal can be so doped or so heated isn't calculated.", "The remaining notes are on the crystal's structure and ground state.", "The gap in r²SCAN is typically 20 to 30% too narrow, by our tests."], "caution": "Some of these results are doubtful; see the notes after them.", "values": {"net_doping_per_cm3": [1e+18, 1e+19, 1e+20, 1e+21], "seebeck_coefficient_microvolt_per_K": {"300 K": [737, 539, 344, 164], "600 K": [826, 627, 429, 235], "900 K": [867, 669, 470, 273]}, "seebeck_coefficient_with_scattering_by_density_of_states_microvolt_per_K": {"300 K": [631, 433, 241, 80], "600 K": [755, 556, 359, 172], "900 K": [819, 621, 423, 231]}, "seebeck_coefficient_by_axis_microvolt_per_K": {"a": {"300 K": [736, 538, 342, 160], "600 K": [820, 622, 424, 229], "900 K": [862, 664, 465, 268]}, "c": {"300 K": [743, 545, 350, 177], "600 K": [840, 642, 444, 250], "900 K": [879, 681, 483, 286]}}, "conductivity_over_relaxation_time_1e18_per_ohm_m_s": {"300 K": [0.011, 0.11, 1.1, 9.6], "600 K": [0.0067, 0.067, 0.66, 6.1], "900 K": [0.0049, 0.049, 0.49, 4.6]}, "conductivity_over_relaxation_time_by_axis_1e18_per_ohm_m_s": {"a": {"300 K": [0.013, 0.13, 1.2, 11], "600 K": [0.0073, 0.073, 0.73, 6.7], "900 K": [0.0052, 0.052, 0.52, 4.9]}, "c": {"300 K": [0.0082, 0.082, 0.81, 7.1], "600 K": [0.0054, 0.054, 0.54, 5.1], "900 K": [0.0042, 0.042, 0.42, 4.1]}}, "fermi_level_below_the_valence_band_top_eV": {"300 K": [-0.15, -0.09, -0.03, 0.04], "600 K": [-0.38, -0.26, -0.14, -0.01], "900 K": [-0.63, -0.45, -0.27, -0.09]}, "conductivity_mass_in_electron_masses": {"300 K": [2.5, 2.5, 2.6, 3.0], "600 K": [4.2, 4.2, 4.2, 4.6], "900 K": [5.8, 5.8, 5.8, 6.1]}, "seebeck_mass_in_electron_masses": {"300 K": [6.6, 6.6, 6.7, 7.0], "600 K": [6.5, 6.5, 6.5, 6.4], "900 K": [6.0, 6.0, 6.0, 5.9]}, "highest_power_factor_over_relaxation_time_1e10_W_per_m_K2_s": {"300 K": 26, "600 K": 34, "900 K": 35}, "doping_at_that_power_factor_per_cm3": {"300 K": 1e+21, "600 K": 1e+21, "900 K": 1e+21}, "seebeck_coefficient_at_that_power_factor_microvolt_per_K": {"300 K": 167, "600 K": 235, "900 K": 273}, "gap_of_these_bands_eV": 6.04}, "structure": {"origin_choice": 2, "cell": {"a": 5.152, "c": 11.546}, "sites": [["Th", "4a", 0, 0.25, 0.125], ["Ge", "4b", 0, 0.25, 0.625], ["O", "16f", 0.1486, 0.0044, 0.2962]], "relaxed_in": "r²SCAN", "starting_structure": "a calculated one from the Materials Project"}, "ground_state": {"method": "r²SCAN", "program": "dft", "energy_above_hull_meV_per_atom": 0, "magnetic_order": "none"}, "notes_on_the_results": {"notes": ["The bands are r²SCAN's, corrected by a fit to HSE06's own levels at 39 k-points. Near the edges the fit misses a point that is left out of it by about 5 meV, on average.", "The bands have a gap of 6.04 eV, against a gap of 4.87 eV in r²SCAN with spin–orbit coupling. HSE06 places f bands only roughly, so these results would be unreliable if the narrow f bands of Th lay near a band edge, which this calculation doesn't tell.", "Within 0.3 eV of their top, the valence bands have maxima at Γ (one valley, shared by 2 bands), at a point near k = (0.25, 0.37, 1) (4 valleys, 0.03 eV lower), at Γ (one valley, 0.17 eV lower), at a point near k = (0.54, 0.2, 0) (4 valleys, 0.19 eV lower) and further off at other points. Here k is in the reciprocal axes of the conventional cell. Valleys with a barrier of under 15 meV between them count as one.", "The highest power factor is sought among the dopings of 10¹⁷ to 10²¹ per cm³ that give the coefficient the carriers' own sign, and leave the Fermi level within 0.5 eV of the gap. At 600 and 900 K it is still rising at one of those limits."]}, "run_times": {"this_property": ["r²SCAN+SOC single point with band energies, 6 runs (12 atoms, 75 k-points): from 10 s (bands at 3 k-points) to 25 s (bands at 65 k-points) on 16 vCPUs (Intel Xeon), summing to 1.8 min.", "Gaussian-process model of a hybrid's correction to the bands, 3 runs: 2 to 3 s each on 4 vCPUs (AMD EPYC), summing to 7 s.", "HSE06+SOC single point with band energies, 2 runs (12 atoms, 32 k-points, light settings): 71 s (bands at 13 k-points) and 2.6 min (bands at 18 k-points) on 16 vCPUs (Intel Xeon).", "BoltzTraP2, band interpolation and Boltzmann transport (12 atoms, 11 bands, 119 irreducible k-points): 7 s on 4 vCPUs (AMD EPYC).", "BoltzTraP2, band interpolation and search for valleys (12 atoms, 11 bands, 119 irreducible k-points): 3 s on 4 vCPUs (AMD EPYC).", "Together these used 89 vCPU-minutes."]}}